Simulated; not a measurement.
{"reaction": "In(OMe)3 + H2O → In(OH)(OMe)2 + MeOH", "what": "Exchange of OMe in trimethoxoindium with H2O, in the gas", "ligands": {"OMe": "methoxo", "OH": "hydroxo"}, "about": "Each species is calculated as one uncharged molecule in vacuum, in its lowest form found, whatever its form in a real solid, liquid or vapour. Molecules are chosen to fill series, and some have never been made.", "series": ["Exchange of OMe in M(OMe)3 with H2O, in the gas", "Exchange of X in InX3 with H2O, in the gas", "Exchange of OMe in In(OMe)3 with a co-reactant, in the gas"], "method": {"program": "The DFT code, in Gaussian basis sets, with all electrons and scalar relativity (X2C).", "structures": "Shapes, conformers and spins were searched with the learned potential OrbMol-v2. The lowest few of each spin were then relaxed in PBE0-D3(BJ), which also gave the harmonic vibrations. That used x2c-TZVPPall on C and H, and the energies' basis on other atoms.", "energies": "Single points on those structures, each with a search for lower electronic states, in x2c-TZVPPall (quadruple zeta from K on) with added diffuse functions, and with no counterpoise correction. Open shells are unrestricted, and so is a singlet where that lowers it. Each species has the spin that is lowest in ωB97M-V, which is the main method. ωB97M(2) is a double hybrid.", "CCSD(T)": "On restricted Hartree–Fock orbitals, in x2c-TZVPPall, plus MP2's change on going to x2c-QZVPPall with added diffuse functions. Hf to Hg instead have cc-pwCVTZ-PP and cc-pwCVQZ-PP, with core potentials. The valence is correlated, with any shells just under it, and the rest is frozen. It isn't extrapolated to a complete basis.", "thermal_terms": "An ideal gas at 1 bar, of rigid rotors with PBE0-D3(BJ)'s unscaled harmonic vibrations. The entropy of modes under about 100 cm⁻¹ is damped by Grimme's formula. Only one conformer counts, so entropies and free energies of floppy molecules are rough. All the methods share these terms, and the spin–orbit shift.", "charges_and_bond_orders": "Intrinsic charges and spin populations come from the DFT code's own form of intrinsic atomic orbitals, and bond orders are Wiberg–Mayer indices in similar orbitals.", "spin_orbit_coupling": "Its shift is that of self-consistent two-component PBE0, in a triple-zeta basis with spin–orbit core potentials on heavy atoms. A light degenerate radical has its first-order lowering instead, and a free F, Cl or Br atom has its hydride's shift plus that lowering (an atom's from the DFT code's built-in PBE atom)."}, "check_against_measurements": "This reaction counts as unchecked, as the check had too few cases like it. On 30 measured exchange enthalpies (nearly all the mean, per ligand, of replacing all of a centre's halides, methyls or hydrides with HF or water), ωB97M-V is off by a mean of 5 kJ/mol (11%), and passes the marks that were set beforehand.", "check_of_the_search": "Of 139 random reactions that were searched again, with 2.5 times the effort and other random starts, 0 of 263 species and 2 of 32 saddles came out over 4 kJ/mol lower. The largest fall in a barrier was 41 kJ/mol (13%). The reaction enthalpies moved by a mean of 0.1 kJ/mol (0.04%). That leaves out 1 whose repeat hadn't ended.", "products_less_reactants": {"enthalpy_at_298_K_kJ_per_mol": {"ωB97M-V": -5.8, "PBE0-D3(BJ)": -5.0, "r²SCAN-D4": -4.5, "ωB97M(2)": -4.9, "CCSD(T)": -3.4}, "agreement": "The 5 values leave its sign open, as at least one is within 4 kJ/mol of zero. They span 2 kJ/mol, or 40% of ωB97M-V's.", "its_parts_kJ_per_mol": {"ωB97M-V electronic energy": -7.3, "spin–orbit shift": 0.0, "PBE0-D3(BJ) zero-point energy": 5.0, "heating to 298 K": -3.5}, "PBE0-D3(BJ)_entropy_at_298_K_J_per_mol_K": 20, "ωB97M-V_Gibbs_energy_at_1_bar_kJ_per_mol": {"298 K": -12, "500 K": -18, "700 K": -24}, "D3(BJ)_dispersion's_part_of_PBE0's_value_kJ_per_mol": 2.4}, "barrier": {"path": "One step, in the reactant's spin, in which one molecule of the co-reactant binds to the centre, and passes a hydrogen to the leaving ligand's donor atom. No other mechanism was searched, and one may be faster. Any complex of the two reactants isn't calculated here. Where a Lewis acid meets a base such as NH3 or H2O, the barrier from their complex can be higher by 100 kJ/mol or more.", "search": "It's the lowest found in 32 tries with the learned potential OrbMol-v2, refined in PBE0-D3(BJ). Only the potential's own saddle, which lies close by, was followed downhill to both sides.", "check_against_measurements": "This kind of step is unchecked, as the check had no such case. A check on 9 measured activation energies (of β-hydride elimination from alkyls of B, Al and Ga, and of the decay of SiH4, Si2H6 and GeH4) missed its marks, as only 5 gave a saddle in PBE0. With ωB97M-V added for such saddles, 9 of the same cases give one, and ωB97M-V is off by a mean of 10 kJ/mol (6.3%), and most on Si2H6, whose saddle lies under its products. Its changes between like molecules are 83% off, and too few are clear for a verdict.", "notes": ["The saddle lies below the separate reactants, which first bind to each other.", "In enthalpy the saddle lies below the separate products, so parting those takes more than this barrier."], "from_the_separate_reactants_to_the_saddle_without_tunnelling": {"enthalpy_at_298_K_kJ_per_mol": {"ωB97M-V": -55.8, "PBE0-D3(BJ)": -58.6, "r²SCAN-D4": -65.8, "ωB97M(2)": -53.5, "CCSD(T)": -52.8}, "agreement": "The 5 values agree on its sign. They span 13 kJ/mol, or 23% of ωB97M-V's.", "its_parts_kJ_per_mol": {"ωB97M-V electronic energy": -50.8, "spin–orbit shift": 0.1, "PBE0-D3(BJ) zero-point energy": 1.0, "heating to 298 K": -6.2}, "PBE0-D3(BJ)_entropy_at_298_K_J_per_mol_K": -151, "ωB97M-V_Gibbs_energy_at_1_bar_kJ_per_mol": {"298 K": -11, "500 K": 20, "700 K": 50}, "D3(BJ)_dispersion's_part_of_PBE0's_value_kJ_per_mol": -7.0}, "saddle_in_PBE0-D3(BJ)": {"imaginary_wavenumber_cm⁻¹": 867, "breaking": [{"bond": "O–H", "length_Å": 1.194, "order": 0.44}, {"bond": "In–O", "length_Å": 2.141, "order": 0.43}], "forming": [{"bond": "O–H", "length_Å": 1.241, "order": 0.39}, {"bond": "In–O", "length_Å": 2.173, "order": 0.41}], "moving_hydrogen's_intrinsic_charge_e": 0.38, "centre's_intrinsic_charge_e": 1.4, "atoms_Å": "In 0.000 0.000 0.000; C 1.306 -0.591 -2.570; O 0.108 -0.170 -1.962; H 1.141 -0.629 -3.651; H 2.138 0.099 -2.383; H 1.617 -1.590 -2.244; C -2.803 0.896 0.476; O -1.564 0.581 1.060; H -3.260 0.041 -0.037; H -2.737 1.721 -0.245; H -3.487 1.208 1.272; C 0.634 -2.133 2.251; O 1.122 -1.430 1.131; H 1.473 -2.542 2.821; H 0.008 -2.968 1.925; H 0.035 -1.498 2.913; O 1.786 0.789 0.953; H 1.694 -0.344 1.316; H 1.652 1.420 1.662"}}, "rates": {"method": "Transition-state theory for this one path, with no tunnelling or recrossing, for a free precursor molecule in 100 Pa of the co-reactant. It's capped where the step or its reverse would outrun the collisions of hard spheres 5 Å across. Where the two bind by over about 90 kJ/mol, most of the precursor can be held as their complex, and reacts more slowly than this. It's the forward rate alone, in the high-pressure limit, so a small molecule at a reactor's pressure can be far slower, and a surface far faster. The rates aren't checked against measurements, and an error of 10 kJ/mol changes one 8-fold at 300 °C. The methods share their entropies, whose error can be tenfold too, and isn't in the spread.", "200 °C": "In every method it's at the cap that the reactants' meeting sets, 10^7.0 per s, so the energies don't limit it.", "300 °C": "In every method it's at the cap that the reactants' meeting sets, 10^6.9 per s, so the energies don't limit it.", "400 °C": {"log10_of_the_rate_per_s": {"ωB97M-V": 6.6, "PBE0-D3(BJ)": 6.8, "r²SCAN-D4": 6.9, "ωB97M(2)": 6.4, "CCSD(T)": 6.4}, "spread_across_methods_in_powers_of_ten": 0.5, "at the cap that the reactants' meeting sets": ["r²SCAN-D4"], "in_ωB97M-V": {"set_by": "the saddle", "ΔH_kJ_per_mol": -55, "log10_of_the_prefactor_of_exp(−ΔH/RT)_per_s": 2.3}}}, "species": [{"species": "In(OMe)3", "name": "trimethoxoindium", "formula": "C3H9InO3", "spin": "singlet", "starts_relaxed": {"by the learned potential": 32, "by DFT, until clearly higher": 2}, "in_PBE0-D3(BJ)": {"bonds_to_the_centre": [{"ligand": "OMe", "count": 3, "distances_Å": {"In–O": 1.973}, "bond_order": 0.78, "relaxed_force_constant_N_per_m": 299, "ligand's_intrinsic_charge_e": -0.46}], "angles_degrees": {"O–In–O": [120]}, "centre's_charge_e": {"intrinsic": 1.39, "Bader": 1.83}, "dipole_moment_D": 0.05, "highest_filled_level_eV": -7.66, "orbital_gap_eV": 5.77, "zero_point_energy_kJ_per_mol": 323.7, "entropy_at_298_K_J_per_mol_K": 454, "strongest_harmonic_infrared_bands_[cm⁻¹,km/mol]": [[556, 169], [1103, 667], [2996, 301], [3053, 131], [3079, 96]], "atoms_Å": "In 0.000 0.000 0.000; C 1.529 0.090 -2.541; O 0.370 0.520 -1.867; H 1.494 0.489 -3.559; H 2.450 0.452 -2.070; H 1.597 -1.002 -2.612; C -2.568 1.470 0.232; O -1.627 0.662 0.899; H -3.110 0.921 -0.547; H -2.119 2.355 -0.233; H -3.300 1.815 0.968; C 1.034 -1.570 2.297; O 1.265 -1.163 0.970; H 1.894 -2.162 2.624; H 0.140 -2.198 2.395; H 0.927 -0.726 2.988"}}, {"species": "H2O", "name": "water", "formula": "H2O", "smiles": "O", "spin": "singlet"}, {"species": "In(OH)(OMe)2", "name": "hydroxodimethoxoindium", "formula": "C2H7InO3", "spin": "singlet", "starts_relaxed": {"by the learned potential": 32, "by DFT, until clearly higher": 3}, "in_PBE0-D3(BJ)": {"bonds_to_the_centre": [{"ligand": "OH", "count": 1, "distances_Å": {"In–O": 1.975}, "bond_order": 0.81, "relaxed_force_constant_N_per_m": 305, "ligand's_intrinsic_charge_e": -0.47}, {"ligand": "OMe", "count": 2, "distances_Å": {"In–O": 1.972}, "bond_order": 0.77, "relaxed_force_constant_N_per_m": 302, "ligand's_intrinsic_charge_e": -0.47}], "angles_degrees": {"O–In–O": [120, 121]}, "centre's_charge_e": {"intrinsic": 1.4, "Bader": 1.84}, "dipole_moment_D": 0.29, "highest_filled_level_eV": -7.68, "orbital_gap_eV": 5.73, "zero_point_energy_kJ_per_mol": 250.3, "entropy_at_298_K_J_per_mol_K": 424, "strongest_harmonic_infrared_bands_[cm⁻¹,km/mol]": [[609, 95], [1103, 325], [1113, 95], [2996, 192], [3053, 88]], "atoms_Å": "In 0.000 0.000 0.000; O 0.324 1.545 -1.188; H 1.071 1.407 -1.773; C 0.935 -2.717 0.736; O 1.149 -1.599 -0.094; H -0.053 -3.170 0.588; H 1.036 -2.477 1.801; H 1.688 -3.470 0.490; C -2.342 1.170 1.397; O -1.487 0.055 1.294; H -3.056 0.975 2.202; H -1.805 2.094 1.643; H -2.913 1.349 0.479"}}, {"species": "MeOH", "name": "methanol", "formula": "CH4O", "smiles": "CO", "spin": "singlet"}], "run_times": ["search over shapes, conformers and spins, with the learned potential OrbMol-v2, 4 runs (3 to 16 atoms): 13 to 79 s each on 4 vCPUs (AMD EPYC).", "PBE0-D3(BJ) relaxations and vibrations, in the DFT code, 2 runs (13 to 16 atoms): 153 to 243 s each on 8 vCPUs (AMD EPYC).", "single points in four functionals, with PBE0's charges and bond orders, in the DFT code, 3 runs (13 to 19 atoms): 62 to 122 s each on 8 vCPUs (AMD EPYC).", "PBE0-D3(BJ) relaxations and vibrations, in the DFT code, 2 runs (3 to 6 atoms): 7 to 16 s each on 4 vCPUs (AMD EPYC).", "single points in four functionals, with PBE0's charges and bond orders, in the DFT code, 2 runs (3 to 6 atoms): 13 to 20 s each on 4 vCPUs (AMD EPYC).", "PBE0 single points without and with spin–orbit coupling, in the DFT code, 4 runs (3 to 16 atoms): 3 to 14 s each on 4 vCPUs (AMD EPYC).", "CCSD(T) in a triple-zeta basis, and MP2 in a quadruple-zeta one, in the DFT code, 3 runs (13 to 19 atoms): 98 to 453 s each on 16 vCPUs (AMD EPYC).", "CCSD(T) in a triple-zeta basis, and MP2 in a quadruple-zeta one, in the DFT code, 2 runs (3 to 6 atoms): 3 to 5 s each on 4 vCPUs (AMD EPYC).", "search for the saddle point, with the learned potential OrbMol-v2 (19 atoms): 385 s on 4 vCPUs (AMD EPYC).", "PBE0-D3(BJ) saddle search and vibrations, in the DFT code (19 atoms): 139 s on 8 vCPUs (AMD EPYC).", "PBE0 single points without and with spin–orbit coupling, in the DFT code (19 atoms): 14 s on 8 vCPUs (AMD EPYC)."]}